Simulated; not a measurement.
{"formula": "YAgAl", "space_group": "C2/m", "property": "plasma frequency and Fermi velocity", "method": {"name": "r²SCAN", "program": "The DFT code and BoltzTraP2 26.3.1", "known_error": "In our tests on 28 metals, its plasma frequencies missed the measured ones by 13% in the median and were mostly too high, most of all in the magnets Fe and FeSn, at 1.7 and 2.6 times the measured."}, "notes": ["BoltzTraP2 interpolated the bands from 440 irreducible k-points. The sums over the Fermi surface are at 300 K, without spin–orbit coupling. The plasma frequency is Drude's, unscreened. All electrons are taken to have one mean free path λ, which isn't calculated. Correlations that make electrons heavier are left out."], "caution": "The crystal's structure or ground state is in some doubt; see the notes after the results.", "structure": {"cell": {"a": 10.516, "b": 4.533, "c": 7.219, "beta": 131.37}, "sites": [["Y", "4i", 0.0404, 0, 0.2963], ["Ag", "4i", 0.3277, 0, 0.2764], ["Al", "4i", 0.3389, 0, 0.8909]], "relaxed_in": "r²SCAN", "starting_structure": "a calculated one from the Alexandria database"}, "values": {"plasma_frequency_eV": 3.79, "rms_fermi_velocity_1e5_m_per_s": 4.93, "resistivity_times_mean_free_path_1e-16_ohm_m2": 18.3, "lowest_plasma_frequency_eV": 3.07, "highest_plasma_frequency_eV": 4.29, "resistivity_times_mean_free_path_along_best_axis_1e-16_ohm_m2": 14.9, "resistivity_times_mean_free_path_along_worst_axis_1e-16_ohm_m2": 26.7}, "ground_state": {"method": "r²SCAN", "program": "dft", "energy_above_hull_meV_per_atom": 26, "magnetic_order": "none"}, "notes_on_the_results": {"notes": ["The plasma frequency is 4.29 eV along b, 3.91 at 9° from a and 3.07 at 9° from the normal to the ab plane, with a root mean square of 3.79. On their own k-mesh, these sums have 0.49 states per eV and atom at the Fermi level.", "The resistivity times λ is 14.9 × 10⁻¹⁶ Ω m² along b, 16.8 at 14° from a and 26.7 at 14° from the normal to the ab plane, with a harmonic mean of 18.3.", "The remaining notes are on the crystal's structure and ground state.", "The crystal lies 26 meV per atom above another structure of this formula, one built by analogy with a form of CeAgGa, in space group Imm2."]}, "run_times": {"this_property": ["r²SCAN single point with band energies (6 atoms, 360 k-points, bands at 157 k-points): 24 s on 4 vCPUs (Intel Xeon).", "r²SCAN single point with band energies, 2 runs (6 atoms, 360 k-points): 9 s (bands at 320 k-points) and 14 s (bands at 440 k-points) on 16 vCPUs (Intel Xeon).", "BoltzTraP2, band interpolation and Boltzmann transport, 2 runs (6 atoms, 5 bands): 4 s (440 irreducible k-points) and 5 s (157 irreducible k-points) on 4 vCPUs.", "Together these used 8.3 vCPU-minutes."]}}